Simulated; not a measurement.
{"formula": "Ti8C5", "space_group": "R-3m", "property": "orbital make-up of the electronic states", "method": {"name": "r²SCAN, with Löwdin's projections of the states", "program": "our DFT code", "known_error": "In our tests on 61 crystals, our DFT code and VASP agreed within 0.05 eV on a centre and 1 point on a share nine times in ten, but another choice of orbitals often changes a share by 10 to 60% of itself, and typically moves a centre by 0.1 eV, or by 0.3 for an early metal's d and 0.7 for a metal's p."}, "notes": ["Our DFT code projects the states on free atoms' orbitals, made orthogonal by Löwdin's method, and our own script averages over energy, so counts and shares are approximate.", "A shell's centre is the mean energy of the middle 80% of its filled states, over all its element's atoms, and its marks are the means around their 10% and 90% points. Its count includes its share of the bonds, so a formally empty shell has one too.", "Energies are from the Fermi level, and states are counted down to −17 eV. A shell may have gaps between its marks, so its centre is a mean and needn't be a level. Weight in a distant band can pull a mark far out, and the centre too.", "Densities of states are of both spins, and are converged to about 5%, except beside narrow peaks and in dips. Those at the Fermi level are averaged over about 0.1 eV, so beside a steep edge they take in its tail.", "The rest of the states lies in shells that aren't named, such as most elements' outer s, or in no orbital, as between the atoms. Most metals' empty p shells aren't projected on, so their neighbours' counts and shares take in part of that weight."], "caution": "The crystal's structure or ground state is in some doubt; see the notes after the results.", "structure": {"cell": {"a": 6.121, "c": 14.852}, "sites": [["Ti", "6c", 0, 0, 0.2442], ["Ti", "18h", 0.162, 0.838, 0.0877], ["C", "3a", 0, 0, 0], ["C", "3b", 0, 0, 0.5], ["C", "9d", 0.5, 0, 0.5]], "relaxed_in": "r²SCAN", "starting_structure": "a calculated one from the Materials Project"}, "values": {"filled_shells": {"Ti 3d": {"electrons_per_atom": 2.8, "centre_eV": -2.26, "lower_mark_eV": null, "upper_mark_eV": -0.3}, "C 2p": {"electrons_per_atom": 3.4, "centre_eV": -3.33, "lower_mark_eV": -4.9, "upper_mark_eV": -1.9}}, "states_at_the_fermi_level_per_eV_per_atom": 0.34, "mean_states_per_eV_per_atom_in_ranges_from_the_fermi_level": {"−1.5 to 0 eV": 0.61, "−0.3 to 0 eV": 0.56, "0 to 0.3 eV": 0.35, "0 to 1.5 eV": 0.54}, "shares_at_the_fermi_level_percent": {"Ti 3d": 91, "C 2p": 5, "the rest": 4}, "states_at_the_fermi_level_per_eV_per_atom_of_its_element": {"Ti 3d": 0.5, "C 2p": 0.04}}, "ground_state": {"method": "r²SCAN", "program": "our DFT code", "energy_above_hull_meV_per_atom": 21, "magnetic_order": "none"}, "notes_on_the_results": {"notes": ["Part of Ti 3d lies far down, among the s bands, which pull its lower mark down to −6.6 eV, so that isn't given as a value.", "Within 1.5 eV of the Fermi level the density of states, per eV and atom and averaged over about 0.1 eV, is highest (0.94) at −0.90 eV. It stays above half of that from −1.38 to −0.08 eV. Within 1.5 eV of the Fermi level it is lowest (0.16) at the lower end of that range.", "The remaining notes are on the crystal's structure and ground state.", "Learned potentials relaxed some other structures of this formula and put them higher, and DFT didn't calculate them, so one may still be lower."]}, "run_times": {"this_property": ["Our DFT code, r²SCAN single point with density of states (13 atoms, 7×7×7 k-mesh, 13×13×13 k-mesh for the density of states): 19 s on 16 vCPUs (Intel Xeon)."]}}